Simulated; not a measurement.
{"formula": "Sr3LaV4O12", "space_group": "I4/m", "property": "relaxed structure and formation energy", "method": {"name": "r²SCAN+U (U = 1 eV on V)", "program": "dft", "known_error": "On oxides and halides with a U in our tests, it missed measured formation enthalpies by 0.03 eV per atom and volumes by 1% on average. Its competing phases and elements may have used any of our builds. Put on one zero, their energies agreed within 0.13 meV per atom in nine of ten, but about one magnetic run in fifty ended in another state."}, "notes": ["A learned potential took the relaxation's first steps, and DFT finished it. No distortion of lower symmetry was looked for, except any that an order of spins or orbitals brings, so the crystal may be unstable against one.", "The hull is built from a list of measured and predicted phases of these elements, in the same method. Most of those were relaxed by a learned potential and then loosely by DFT, which in a few left the potential's cell as it was.", "The energies of the metals with a U, and of O₂, F₂ and Cl₂, each have a shift that is fitted to measured formation enthalpies.", "The states at the Fermi level are averaged over about 0.1 eV.", "A label such as Sr1 counts that element's sites, in the structure's order.", "The formation energy is relative to fcc Sr (ferromagnetic in r²SCAN, unlike the real metal; the moments lower that metal by about 8 meV per Sr atom), double hcp La, V's fitted energy and O₂'s fitted energy.", "r²SCAN+U can choose the wrong magnetic order, or give one to a crystal that really has none.", "A U can give moments to a compound with one d electron that really has none, as it does the metal SrVO₃, and VO₂, whose ions really pair.", "With a U, an order of the d orbitals can distort a crystal far more than it really does."], "caution": "Some of these results are doubtful; see the notes after them.", "values": {"formation_energy_eV_per_atom": -3.047, "energy_above_hull_meV_per_atom": 0, "band_gap_eV": 0.0, "states_at_fermi_level_per_eV_per_atom": 0.08, "unenhanced_sommerfeld_coefficient_mJ_per_K2_per_mol_of_atoms": 0.18, "density_g_per_cm3": 5.72, "volume_Å3_per_atom": 11.58, "magnetic_order": "antiferromagnetic", "kind_of_order_is_decided_in_this_method": true, "net_moment_μB_per_formula_unit": 0.0, "dimensions_of_bonding": 3, "is_polar": false, "nearest_neighbours_Å": {"V–O": 1.87, "La–O": 2.57, "Sr–O": 2.7}, "neighbours": {"Sr1": "12 O (8 at 2.70 and 4 at 2.86 Å) [SrO₁₂ cuboctahedron]", "Sr2": "12 O at 2.71 to 2.80 Å [SrO₁₂ cuboctahedron]", "La": "12 O (4 at 2.57 and 8 at 2.78 Å) [LaO₁₂ cuboctahedron]", "V": "6 O (2 at 1.87 and 4 at 1.97 Å) [VO₆ octahedron]", "O1": "2 V at 1.97 Å (171° apart), 1 La at 2.57 Å and 3 Sr (1 at 2.71, 1 at 2.73 and 1 at 2.86 Å)", "O2": "2 V at 1.87 and 1.97 Å (177° apart), 3 Sr (1 at 2.70, 1 at 2.72 and 1 at 2.80 Å) and 1 La at 2.78 Å"}, "shortest_distances_of_other_pairs_Å": {"Sr–V": 3.35, "La–V": 3.35, "Sr–Sr": 3.84, "Sr–La": 3.84, "V–V": 3.84}, "lowest_mixture_of_other_formulas": [{"formula": "Sr2LaV3O9", "space_group": "C2/m", "share_of_atoms": 0.75, "formation_energy_eV_per_atom": -3.064, "structure_is_by_analogy": true}, {"formula": "Sr3V2O8", "space_group": "R-3m", "share_of_atoms": 0.163, "formation_energy_eV_per_atom": -3.057, "structure_is_from": "the Materials Project"}, {"formula": "SrV2O4", "space_group": "Pmmn", "share_of_atoms": 0.087, "formation_energy_eV_per_atom": -2.745, "structure_is_by_analogy": true}], "energy_above_that_mixture_meV_per_atom": -13}, "structure": {"cell": {"a": 7.68, "c": 7.854}, "sites": [["Sr", "2a", 0, 0, 0], ["Sr", "4c", 0, 0.5, 0], ["La", "2b", 0, 0, 0.5], ["V", "8f", 0.25, 0.25, 0.25], ["O", "8h", 0.2624, 0.2644, 0], ["O", "16i", 0.0065, 0.2479, 0.243]], "relaxed_in": "r²SCAN+U (U = 1 eV on V)", "before_relaxation": {"source": "a guess, made by putting other elements into another crystal's structure, and relaxing or resizing it with learned potentials", "space_group": "Im-3m", "cell": {"a": 7.707}, "sites": [["Sr", "6b", 0, 0.5, 0.5], ["La", "2a", 0, 0, 0], ["V", "8c", 0.25, 0.25, 0.25], ["O", "24h", 0, 0.2472, 0.2472]]}}, "notes_on_the_results": {"notes": ["The crystal's relaxation began in space group Im-3m with 20 atoms in the primitive cell, and didn't keep that symmetry.", "Through its 12 O, each Sr shares faces with 4 Sr, 2 La and 8 V, and corners with 8 Sr and 4 La. Through its 12 O, La shares faces with 6 Sr and 8 V, and corners with 12 Sr. Through its 6 O, V shares faces with 6 Sr and 2 La, and corners with 6 V (V–O–V 171 to 177°).", "No other structure of this formula was found to lie lower.", "Against the structure on which the magnetic orders were first compared, the lowest one's relaxation strains the crystal by up to 1.5% and shifts atoms by up to 0.14 Å.", "Occupations of the d shells' natural orbitals, out of 1 for each spin, with U = 1 eV on V: V, majority 0.94, 0.45, 0.33, 0.27 × 2 and minority 0.29, 0.26, 0.18, 0.15, 0.13.", "The electrons with a U may settle in several states, and this is the lowest that a search found in this cell. The orbitals with a U have less symmetry than the starting structure, and the atoms were free to follow.", "The crystal comes out as a metal with its U, which suits insulators: a U favours moments, and an order of charges or orbitals that would open a gap can be missed."]}, "run_times": {"relaxation_and_ground_state": ["The learned potential PET-OMat, first guess at the structure, which DFT may not use (20 atoms): 5 s on 4 vCPUs (AMD EPYC).", "r²SCAN+U single point (20 atoms, 4×4×4 k-mesh, spin-polarised): 28 s on 4 vCPUs (AMD EPYC).", "r²SCAN+U search for the lowest filling of the orbitals, 3 runs (spin-polarised, light settings): from 34 s (40 atoms, 8 k-points) to 15 min (20 atoms, 3×3×3 k-mesh) on 4 vCPUs (AMD EPYC), summing to 22 min.", "r²SCAN+U single point, 6 runs (20 atoms): from 16 s (108 k-points, light settings) to 54 s (4×4×4 k-mesh, spin-polarised) on 4 vCPUs (AMD EPYC), summing to 3.6 min.", "r²SCAN+U single point, 22 runs (spin-polarised, light settings): from 12 s (40 atoms, 16 k-points) to 83 s (20 atoms, 108 k-points) on 16 vCPUs (AMD EPYC), summing to 11 min.", "r²SCAN+U relaxation, 11 runs (spin-polarised): from 62 s (20 atoms, 448 k-points, 3 steps) to 4.2 min (20 atoms, 180 k-points, 22 steps) on 16 vCPUs (AMD EPYC), summing to 29 min.", "r²SCAN+U single point with band energies (40 atoms, 200 k-points, bands at 134 k-points, spin-polarised): 2.0 min on 16 vCPUs (AMD EPYC).", "Together these used 13 vCPU-hours."]}}